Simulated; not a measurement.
{"formula": "NiMnSnSe3", "space_group": "P2_1/m", "property": "Bader charges", "method": {"name": "r²SCAN+rVV10, with Bader's analysis of the density", "program": "our DFT code", "known_error": "In our tests on over 100 crystals, our DFT code's and VASP's mean charges of an element differed by 0.01 e in the median, and by about 0.3 e at most, in perchlorates, where our DFT code's match a calculation with all the electrons."}, "notes": ["Sites are numbered by element in the order of the structure's list, and are given only where an element's atoms differ by 0.05 e or more.", "A Bader charge is not an oxidation state: in a salt it's usually smaller, and in an alloy it also counts how the atoms share the space.", "Our own script averages the atoms' charges, and gives any maximum of the density on a bond between two like atoms of a non-metal or metalloid to those atoms.", "Electrons between the atoms, as in an electride, count as an atom's unless the density has a maximum there.", "The values leave out spin–orbit coupling.", "The remaining notes are on the crystal's structure and ground state.", "Without a U, r²SCAN+rVV10 can turn an insulating sulfide or selenide with moments into a metal, as r²SCAN did GaV₄S₈ in our tests, though most such metals had no gap in HSE06 either.", "r²SCAN+rVV10 can give a metal moments that are too large, or that the real one lacks, and can choose the wrong order."], "caution": "The crystal's structure or ground state is in some doubt; see the notes after the results.", "values": {"mean_charges_e": {"Ni": 0.25, "Mn": 1.16, "Sn": 0.99, "Se": -0.8}, "charges_of_unlike_sites_e": {"Se1": -0.9, "Se2": -0.96, "Se3": -0.55}, "mean_basin_volumes_Å3": {"Ni": 13.3, "Mn": 12.1, "Sn": 21.2, "Se": 28.1}}, "structure": {"cell": {"a": 7.708, "b": 3.962, "c": 8.723, "beta": 100.25}, "sites": [["Ni", "2e", 0.09, 0.25, -0.0203], ["Mn", "2e", 0.6595, 0.25, 0.64], ["Sn", "2e", 0.1658, 0.25, 0.7002], ["Se", "2e", 0.1197, 0.25, 0.3816], ["Se", "2e", 0.5725, 0.25, 0.3342], ["Se", "2e", 0.7782, 0.25, 0.9438]], "relaxed_in": "r²SCAN+rVV10", "starting_structure": "a calculated one from the Alexandria database"}, "ground_state": {"method": "r²SCAN+rVV10", "program": "our DFT code", "energy_above_hull_meV_per_atom": 98, "magnetic_order": "ferrimagnetic"}, "notes_on_the_results": {"notes": ["The remaining notes are on the crystal's structure and ground state.", "The crystal's relaxation moved far from the starting structure.", "The crystal's strongest bonds, judged by their lengths, formed layers before its relaxation, and now form a three-dimensional network."]}, "run_times": {"this_property": ["Our DFT code, r²SCAN+rVV10 single point with Bader charges (12 atoms, 360 k-points, spin-polarised): 2.1 min on 16 vCPUs (Intel Xeon)."]}}